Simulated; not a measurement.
{"formula": "Bi2Ge2S5", "space_group": "P-3m1", "property": "Seebeck coefficient against doping and temperature", "of": {"carriers": "holes"}, "method": {"name": "Boltzmann equation at a constant relaxation time, on HSE06's bands with spin–orbit coupling, as our own script fitted them to its levels and r²SCAN's", "program": "The DFT code and BoltzTraP2 26.3.1", "known_error": "In our tests on 16 doped crystals with gaps under 1 eV in r²SCAN, it missed 66 measured coefficients by 20 μV/K in the median, and nine in ten by under 70. Our checks add no k-points between the lines that a note describes, so a value can occasionally be off by several times what they show, above all where many bands cross near an edge, as in a supercell."}, "notes": ["Each mass is that of one parabolic band with as many holes and the same conductivity or Seebeck coefficient. Those are of the holes alone, and count the undoped crystal's own among them.", "The values without an axis are for grains of all orientations side by side.", "While one sign of carrier conducts, the coefficient depends on how the relaxation time changes with energy, and not on its length. The second set of values has scattering in proportion to the density of states, which in doped crystals missed measurements by more, nearly always falling short, and sometimes had the wrong sign.", "The highest power factor is sought among the dopings of 10¹⁷ to 10²¹ per cm³ that give the coefficient the carriers' own sign, and leave the Fermi level within 0.5 eV of the gap.", "Doping only moves the Fermi level in the static crystal's bands, which is crude at 10²¹ per cm³. Phonon drag and polarons are left out, and whether the crystal can be so doped or so heated isn't calculated.", "The remaining notes are on the crystal's structure and ground state.", "The ground state's two gaps alone don't show whether spin–orbit coupling has inverted the bands.", "Without spin–orbit coupling, the gap in r²SCAN+rVV10 of a compound of Pb, Bi or Po can be far wider than the real one, as it is in PbTe and Bi₂Te₃.", "With spin–orbit coupling a gap in r²SCAN+rVV10 is usually too narrow, unless the bands are inverted, so it needn't be nearer the real one than the gap without."], "caution": "Some of these results are doubtful; see the notes after them.", "values": {"net_doping_per_cm3": [1e+18, 1e+19, 1e+20, 1e+21], "seebeck_coefficient_microvolt_per_K": {"300 K": [548, 352, 176, 62], "600 K": [618, 464, 272, 107], "900 K": [127, 435, 320, 137]}, "seebeck_coefficient_with_scattering_by_density_of_states_microvolt_per_K": {"300 K": [474, 278, 99, 23], "600 K": [344, 378, 191, 59], "900 K": [-282, 92, 247, 93]}, "seebeck_coefficient_by_axis_microvolt_per_K": {"a": {"300 K": [556, 360, 186, 78], "600 K": [615, 484, 293, 126], "900 K": [35, 422, 340, 154]}, "c": {"300 K": [538, 342, 163, 29], "600 K": [623, 433, 239, 57], "900 K": [493, 463, 280, 90]}}, "conductivity_over_relaxation_time_1e18_per_ohm_m_s": {"300 K": [0.061, 0.6, 5.5, 37], "600 K": [0.047, 0.44, 4.2, 32], "900 K": [0.21, 0.4, 3.4, 28]}, "conductivity_over_relaxation_time_by_axis_1e18_per_ohm_m_s": {"a": {"300 K": [0.049, 0.49, 4.6, 37], "600 K": [0.044, 0.4, 3.9, 34], "900 K": [0.25, 0.42, 3.5, 31]}, "c": {"300 K": [0.084, 0.83, 7.4, 37], "600 K": [0.054, 0.52, 4.8, 28], "900 K": [0.12, 0.37, 3.3, 22]}}, "undoped_seebeck_coefficient_microvolt_per_K": {"300 K": 40, "600 K": 73, "900 K": 43}, "undoped_seebeck_coefficient_with_scattering_by_density_of_states_microvolt_per_K": {"300 K": -813, "600 K": -415, "900 K": -304}, "undoped_seebeck_coefficient_by_axis_microvolt_per_K": {"a": {"300 K": -266, "600 K": -79, "900 K": -49}, "c": {"300 K": 855, "600 K": 603, "900 K": 479}}, "undoped_conductivity_over_relaxation_time_1e18_per_ohm_m_s": {"300 K": 1.4e-05, "600 K": 0.016, "900 K": 0.21}, "undoped_conductivity_over_relaxation_time_by_axis_1e18_per_ohm_m_s": {"a": {"300 K": 1.6e-05, "600 K": 0.018, "900 K": 0.25}, "c": {"300 K": 1.2e-05, "600 K": 0.011, "900 K": 0.11}}, "undoped_carriers_of_each_sign_per_cm3": {"300 K": 110000000000000.0, "600 K": 1.7e+17, "900 K": 2.7e+18}, "fermi_level_below_the_valence_band_top_eV": {"300 K": [-0.1, -0.04, 0.04, 0.16], "600 K": [-0.27, -0.15, -0.02, 0.14], "900 K": [-0.37, -0.28, -0.1, 0.11]}, "conductivity_mass_in_electron_masses": {"300 K": [0.46, 0.47, 0.51, 0.76], "600 K": [0.63, 0.64, 0.66, 0.88], "900 K": [0.8, 0.81, 0.83, 1.0]}, "seebeck_mass_in_electron_masses": {"300 K": [1.5, 1.5, 1.7, 2.1], "600 K": [1.8, 1.9, 1.9, 1.9], "900 K": [1.9, 1.9, 1.9, 1.8]}, "highest_power_factor_over_relaxation_time_1e10_W_per_m_K2_s": {"300 K": 20, "600 K": 43, "900 K": 57}, "doping_at_that_power_factor_per_cm3": {"300 K": 4e+20, "600 K": 4e+20, "900 K": 6e+20}, "seebeck_coefficient_at_that_power_factor_microvolt_per_K": {"300 K": 109, "600 K": 161, "900 K": 178}, "gap_of_these_bands_eV": 0.62}, "structure": {"cell": {"a": 3.925, "c": 15.657}, "sites": [["Bi", "2c", 0, 0, 0.3154], ["Ge", "2d", "1/3", "2/3", 0.0971], ["S", "1a", 0, 0, 0], ["S", "2d", "1/3", "2/3", 0.4099], ["S", "2d", "1/3", "2/3", 0.8074]], "relaxed_in": "r²SCAN+rVV10", "starting_structure": "a calculated one, made by putting other elements into a structure from the Materials Project or the Crystallography Open Database and relaxing it with the learned potential PET-OMat"}, "ground_state": {"method": "r²SCAN+rVV10", "program": "dft", "energy_above_hull_meV_per_atom": 85, "magnetic_order": "none"}, "notes_on_the_results": {"notes": ["The bands are r²SCAN's, corrected by a fit to HSE06's own levels at 37 k-points. Near the edges the fit misses a point that is left out of it by about 3 meV, on average.", "The bands have a gap of 0.62 eV, against a gap of 0.39 eV in r²SCAN with spin–orbit coupling.", "The sums count the calculated bands' states within 1.2 eV of the band edges, with BoltzTraP2's limit on the Fermi function's argument (fd._FD_XMAX) set to 60. For the second set, our script finds the mean squared velocity at each energy in bins of 0.005 meV, on up to eight randomly shifted k-meshes.", "BoltzTraP2 interpolated the bands from 1,711 k-points that symmetry leaves distinct, and misses further points near the edges by about 1 meV. The crystal's lattice planes lie up to 15.7 Å apart, so each k-point near a band edge was put on a line of 16 across the zone, at right angles to those planes. As a check, the sums were repeated with lines of half as many, and with a Fourier series that is smoother from one line to the next, each time with other random shifts. That changes the given tables of Seebeck coefficients and conductivities by 2% or less, with a coefficient's size taken as at least 86 μV/K and at most 500.", "The undoped crystal's own electrons and holes change the coefficient by 10 μV/K or more up to 10¹⁸ per cm³ at 600 K and up to 10¹⁹ at 900 K, and the second set's often at heavier doping and lower temperature too. Those values hang on the gap, and on giving electrons and holes the same relaxation time.", "The undoped values hang on the gap, and the coefficient above all on the assumption that electrons and holes have the same relaxation time. At 300, 600 and 900 K the two sets disagree even in its sign, so the bands alone don't settle it. At 300 K they hold only for a perfect crystal, since a real one's defects can outnumber so few carriers."]}, "run_times": {"this_property": ["r²SCAN single point (9 atoms, 72 k-points): 7 s on 4 vCPUs (Intel Xeon Platinum 8375C).", "r²SCAN single point (9 atoms, 225 k-points): 8 s on 4 vCPUs (AMD EPYC).", "r²SCAN single point with band energies, 3 runs (9 atoms, 144 k-points): from 8 s (bands at 19 k-points) to 16 s (bands at 96 k-points) on 4 vCPUs (AMD EPYC), summing to 32 s.", "r²SCAN+SOC single point with band energies, 5 runs (9 atoms, 144 k-points): from 9 s (bands at 7 k-points) to 25 s (bands at 100 k-points) on 16 vCPUs (AMD EPYC), summing to 77 s.", "Gaussian-process model of a hybrid's correction to the bands, 3 runs: 1 to 2 s each on 4 vCPUs (AMD EPYC), summing to 4 s.", "HSE06+SOC single point with band energies, 2 runs (9 atoms, 36 k-points, light settings): 1.9 min (bands at 12 k-points) and 2.8 min (bands at 18 k-points) on 16 vCPUs (AMD EPYC).", "r²SCAN+SOC single point with band energies, 10 runs (9 atoms, 144 k-points): from 25 s (bands at 150 k-points) to 53 s (bands at 149 k-points) on 16 vCPUs (Intel Xeon), summing to 6.7 min.", "BoltzTraP2, band interpolation and Boltzmann transport, 3 runs (9 atoms, 7 bands): from 17 s (863 irreducible k-points) to 53 s (1,711 irreducible k-points) on 4 vCPUs (AMD EPYC), summing to 1.8 min.", "Together these used 3.5 vCPU-hours."]}}